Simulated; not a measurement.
{"formula": "Tm2Au2In", "space_group": "P4/mbm", "property": "surface energy and work function", "of": {"face": "(1 0 0)", "termination": "half a plane of In, with Au at 1.02 Å beneath it as cut"}, "method": {"name": "r²SCAN on a slab", "program": "our DFT code", "known_error": "In our r²SCAN tests, work functions were 0.2 eV too low on average and up to 0.7 (37 faces of 16 crystals), and five elements' mean surface energies within 21% of measurement; compounds' are untested."}, "notes": ["The surface stress is rough: in our test on one face of a metal, it went from 0.8 to 1.9 N/m with the mesh and the thickness.", "The cut leaves half of one plane on each side, and a face that ends in a whole plane can have very different values.", "The cut breaks 14.0 Tm–Au (2.97 Å), 14.0 Tm–In (3.44 Å), 7.0 Au–In (3.08 Å) and 3.5 Au–Au (2.87 Å) bonds per nm², for the two new faces together.", "The slab is bare and stoichiometric. A learned potential (PET-OMat) chose its cut and starting positions, from which r²SCAN relaxed it. A reconstruction may have been missed, and no other thickness was tried.", "The values leave out spin–orbit coupling.", "The remaining notes are on the crystal's structure and ground state.", "Tm is calculated as trivalent, with its 4f electrons held in the core, so their moment and levels are left out. Its PAW file is pslibrary's, regenerated with an added f projector that was set by agreement with VASP.", "The ground state's values with spin–orbit coupling are our DFT code's without it, plus the changes that VASP finds in r²SCAN, since our DFT code can't add it with our PAW files that hold 4f electrons in the core."], "structure": {"cell": {"a": 7.839, "c": 3.638}, "sites": [["Tm", "4g", 0.1678, 0.6678, 0], ["Au", "4h", 0.3704, 0.8704, 0.5], ["In", "2b", 0, 0, 0.5]], "relaxed_in": "r²SCAN", "starting_structure": "a calculated one from the Materials Project", "slab": {"atoms": 40, "thickness_A": 15.7, "surface_cell": {"a": 3.64, "b": 15.68, "gamma": 90.0}}}, "values": {"surface_energy_J_per_m2": 1.27, "work_function_eV": 4.21, "tensile_surface_stress_averaged_over_directions_N_per_m": 2.0, "outer_atoms_move_out_from_slab_middle_A": {"In": -0.2}}, "ground_state": {"method": "r²SCAN", "program": "our DFT code", "energy_above_hull_meV_per_atom": 0, "magnetic_order_without_4f_moments": "none"}, "notes_on_the_results": {"notes": ["Another cut of this face gives 1.27 J/m², as the mean of its two sides."]}, "run_times": {"this_property": ["The learned potential PET-OMat, first guess at the structure, which DFT may not use (10 atoms): 13 s on 4 vCPUs (AMD EPYC).", "The learned potential PET-OMat, screening and relaxations of candidate slabs, 3 runs (at most 112 atoms): from 36 s (1 face) to 2.6 min (10 faces) on 16 vCPUs, summing to 4.8 min.", "Our DFT code, r²SCAN relaxation in a fixed cell, 5 runs (cell with vacuum): from 56 s (30 atoms, 40 k-points, 5 steps) to 2.1 min (40 atoms, 20 k-points, 5 steps) on 16 vCPUs, summing to 6.7 min.", "Our DFT code, r²SCAN single point, 9 runs: from 18 s (10 atoms, 945 k-points) to 82 s (40 atoms, 42 k-points, cell with vacuum) on 16 vCPUs, summing to 7.0 min.", "Together these used 4.9 vCPU-hours.", "These runs were for 5 cuts of its faces together."]}}